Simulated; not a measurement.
{"formula": "YBi(AsO4)2", "space_group": "I-4m2", "property": "band gap under pressure", "method": {"name": "r²SCAN, from cells of slightly less and more volume with the shape and atoms relaxed, at 0 K", "program": "dft", "known_error": "In our tests of r²SCAN on nine mostly stiff crystals without moments, the gap's dE/d ln V was on average 1.0 eV from the measured one and its dE/dP 7 meV per GPa, though a soft crystal's error per GPa can be many times that."}, "notes": ["The slopes leave out spin–orbit coupling, which can change them.", "The remaining notes are on the crystal's structure and ground state.", "With spin–orbit coupling a gap in r²SCAN is usually too narrow, so it needn't be nearer the real one than the gap without."], "caution": "Some of these results are doubtful; see the notes after them.", "values": {"gap_slope_with_pressure_meV_per_GPa": -0.4, "gap_slope_with_log_volume_eV": 0.05, "least_direct_gap_slope_with_log_volume_eV": 0.05, "hydrostatic_bulk_modulus_GPa": 127}, "structure": {"cell": {"a": 7.176, "c": 6.371}, "sites": [["Y", "2a", 0, 0, 0], ["Bi", "2c", 0, 0.5, 0.25], ["As", "2b", 0, 0, 0.5], ["As", "2d", 0, 0.5, 0.75], ["O", "8i", 0.1764, 0, 0.676], ["O", "8i", 0.3171, 0, 0.0825]], "relaxed_in": "r²SCAN", "starting_structure": "a calculated one, made by putting other elements into a structure from the Materials Project or the Crystallography Open Database and relaxing it with the learned potential PET-OMat"}, "ground_state": {"method": "r²SCAN", "program": "dft", "energy_above_hull_meV_per_atom": 13, "band_gap_eV": 3.9, "band_gap_with_spin_orbit_eV": 3.33, "magnetic_order": "none"}, "notes_on_the_results": {"notes": ["With 2% less and more volume (steps of 0.02 in ln V), and the shape and atoms relaxed, the pressure changes by +2.70 and −2.38 GPa, which is a bulk modulus of 127 GPa. Each 1% of volume changes a by 0.42% and c by 0.15%.", "The r²SCAN gap changes by −3 meV when squeezed and by −1 meV when stretched, so dE/d ln V is 0.05 eV and dE/dP is −0.4 meV per GPa. The two sides differ, so that slope is rough.", "The gap stays direct, so the least direct gap has nearly the same slope.", "A slope of under 1 eV in the volume is within the method's error, so even its sign is unsure.", "The remaining notes are on the crystal's structure and ground state.", "Without spin–orbit coupling, a wide gap in r²SCAN of an oxide of Bi is typically within about 10% of the measured edge of absorption."]}, "run_times": {"this_property": ["r²SCAN relaxation in a fixed cell, 5 runs (12 atoms, 256 k-points): from 9 s to 15 s (both of those: 2 steps) on 16 vCPUs (AMD EPYC), summing to 63 s.", "r²SCAN single point with band energies, 3 runs (12 atoms, 4×4×4 k-mesh, bands at 38 k-points): 11 to 12 s each on 4 vCPUs (AMD EPYC), summing to 34 s.", "Together these used 19 vCPU-minutes."]}}